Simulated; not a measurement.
{"formula": "NiP2O6", "space_group": "C2/c", "property": "a calculation that gave no result", "of": {"calculation": "the dielectric response"}, "method": {"name": "the dielectric response, for the crystal as relaxed in r²SCAN+U (U = 2.4 eV on Ni)", "program": "dft"}, "notes": ["Perturbation theory here doesn't take r²SCAN+U with spin. So this calculation moves atoms for the vibrations and the Born charges, and takes the electronic permittivity from HSE06, or failing that from PBEsol. It also repeats the whole in PBEsol, for comparison.", "The remaining notes are on the crystal's structure and ground state.", "In our tests on oxides of divalent Mn or Ni, the gap in r²SCAN with a U was mostly too narrow, by up to 1.8 eV.", "r²SCAN+U can choose the wrong magnetic order, or give one to a crystal that really has none."], "structure": {"cell": {"a": 11.643, "b": 8.23, "c": 9.891, "beta": 118.56}, "sites": [["Ni", "4c", 0.25, 0.25, 0], ["Ni", "4e", 0, 0.5569, 0.25], ["P", "8f", 0.0104, 0.2392, 0.4773], ["P", "8f", 0.1974, 0.0081, 0.6977], ["O", "8f", 0.0334, 0.3826, 0.4057], ["O", "8f", 0.0485, 0.2576, 0.9164], ["O", "8f", 0.0753, 0.1089, 0.1522], ["O", "8f", 0.146, 0.1451, 0.5674], ["O", "8f", 0.2002, 0.4158, 0.823], ["O", "8f", 0.2346, 0.0755, 0.8505]], "relaxed_in": "r²SCAN+U (U = 2.4 eV on Ni)", "starting_structure": "a calculated one from the Materials Project"}, "ground_state": {"method": "r²SCAN+U", "program": "dft", "energy_above_hull_meV_per_atom": 0, "magnetic_order": "antiferromagnetic"}, "notes_on_the_results": {"notes": ["It was stopped before it finished."]}, "run_times": {"this_calculation": ["r²SCAN+U finite-difference Γ-point phonons with their ground state, unfinished (72 atoms, 18 k-points, spin-polarised): 5.2 h on 16 vCPUs (AMD EPYC)."]}}